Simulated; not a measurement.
{"formula": "Sr2AuP2", "space_group": "C2/m", "property": "relaxed structure and formation energy", "method": {"name": "r²SCAN+rVV10", "program": "dft"}, "notes": ["A learned potential took the relaxation's first steps, and DFT finished it. No distortion of lower symmetry was looked for, except any that an order of spins or orbitals brings, so the crystal may be unstable against one.", "The values with spin–orbit coupling rest on a further run, with no atom moved. All the others leave it out.", "The hull is built from a list of measured and predicted phases of these elements, in the same method. Most of those were relaxed by a learned potential and then loosely by DFT, which in a few left the potential's cell as it was.", "In our tests the cohesive energies of 22 transition metals missed by 0.4 eV per atom on average, and a compound carries its elements' errors in proportion.", "The states at the Fermi level are averaged over about 0.1 eV.", "A label such as Sr1 counts that element's sites, in the structure's order.", "The formation energy is relative to fcc Sr (ferromagnetic in r²SCAN+rVV10, unlike the real metal; the moments lower that metal by about 8 meV per Sr atom), fcc Au and black P (measured enthalpies usually start from red P or else from white P, which lies higher).", "Our list of phases has no other structure of this formula, so none was compared."], "values": {"formation_energy_eV_per_atom": -1.058, "energy_above_hull_meV_per_atom": 71, "cohesive_energy_eV_per_atom": 4.02, "band_gap_eV": 0.0, "states_at_fermi_level_per_eV_per_atom": 0.04, "unenhanced_sommerfeld_coefficient_mJ_per_K2_per_mol_of_atoms": 0.1, "density_g_per_cm3": 5.94, "volume_Å3_per_atom": 24.28, "magnetic_order": "none", "formation_energy_with_spin_orbit_eV_per_atom": -1.066, "band_gap_with_spin_orbit_eV": 0.0, "states_at_fermi_level_with_spin_orbit_per_eV_per_atom": 0.03, "dimensions_of_bonding": 3, "is_polar": false, "nearest_neighbours_Å": {"P–P": 2.25, "Au–P": 2.46, "Sr–P": 3.05}, "neighbours": {"Sr1": "6 P at 3.05 to 3.43 Å, 2 Au at 3.27 Å and 1 Sr at 3.28 Å [SrP₆ trigonal prism]", "Sr2": "7 P at 3.10 to 3.40 Å and 4 Au (1 at 3.20, 2 at 3.28 and 1 at 3.30 Å)", "Au": "3 P (2 at 2.46 and 1 at 2.49 Å) [AuP₃ trigonal plane]", "P1": "1 P at 2.25 Å, 2 Au at 2.46 Å and 6 Sr at 3.19 to 3.40 Å", "P2": "1 Au at 2.49 Å and 7 Sr at 3.05 to 3.43 Å"}, "lowest_mixture_of_other_formulas": [{"formula": "SrAuP", "space_group": "P6_3/mmc", "share_of_atoms": 0.6, "formation_energy_eV_per_atom": -1.044, "structure_is_from": "the Materials Project"}, {"formula": "SrP", "space_group": "P-62m", "share_of_atoms": 0.4, "formation_energy_eV_per_atom": -1.258, "structure_is_from": "the Materials Project"}], "energy_above_that_mixture_meV_per_atom": 71}, "structure": {"cell": {"a": 11.299, "b": 4.291, "c": 10.704, "beta": 110.65}, "sites": [["Sr", "4i", 0.0881, 0, 0.4065], ["Sr", "4i", 0.2977, 0, 0.8504], ["Au", "4i", 0.4297, 0, 0.1787], ["P", "4i", 0.0467, 0, 0.923], ["P", "4i", 0.3387, 0, 0.3596]], "relaxed_in": "r²SCAN+rVV10", "before_relaxation": {"source": "a calculated one from the Alexandria database", "space_group": "C2/m", "cell": {"a": 11.463, "b": 4.328, "c": 10.791, "beta": 110.82}, "sites": [["Sr", "4i", 0.0904, 0, 0.4074], ["Sr", "4i", 0.2972, 0, 0.8498], ["Au", "4i", 0.4296, 0, 0.1804], ["P", "4i", 0.0459, 0, 0.9231], ["P", "4i", 0.3387, 0, 0.3604]]}}, "notes_on_the_results": {"notes": ["Through its 6 P, Sr1 shares faces with 2 Sr, edges with 9 Sr and 2 Au, and corners with 10 Sr (Sr–P–Sr 135 to 165°) and 3 Au. Through its 7 P, Sr2 shares faces with 4 Sr, edges with 7 Sr and 4 Au, and corners with 10 Sr and 4 Au. Through its 3 P, Au shares edges with 6 Sr, and corners with 7 Sr and 2 Au (Au–P–Au 121°).", "No moments survive from a start with parallel spins.", "It has no gap, as the valence and conduction bands overlap, by at least 0.31 eV.", "With spin–orbit coupling it has no gap, as the valence and conduction bands overlap by at least 0.19 eV. Without it there is none, as they overlap by at least 0.31 eV. The two overlaps come from different k-points, so a change in them needn't all be the coupling's."], "on_the_method": {"known_error": "On compounds with a large volume per atom in our tests, it missed measured formation enthalpies by 0.06 eV per atom and volumes by 1.7% on average. Its competing phases and elements may have used any of our builds. Put on one zero, their energies agreed within 0.13 meV per atom in nine of ten, but about one magnetic run in fifty ended in another state."}}, "run_times": {"relaxation_and_ground_state": ["The learned potential PET-MAD, first guess at the structure, which DFT may not use (10 atoms): 14 s on 4 vCPUs (AMD EPYC).", "r²SCAN+rVV10 single point, 2 runs (10 atoms): 12 s (48 k-points, spin-polarised) and 12 s (128 k-points, light settings) on 4 vCPUs (AMD EPYC).", "r²SCAN+rVV10 single point, 2 runs (10 atoms): 6 s (128 k-points, spin-polarised, light settings) and 10 s (400 k-points) on 16 vCPUs (AMD EPYC).", "r²SCAN+rVV10 relaxation (10 atoms, 180 k-points, 6 steps): 15 s on 16 vCPUs (AMD EPYC).", "r²SCAN+rVV10 single point with band energies, 2 runs (10 atoms, 200 k-points): 6 s (bands at 10 k-points) and 18 s (bands at 264 k-points) on 16 vCPUs.", "r²SCAN+rVV10 single point with density of states (10 atoms, 100 k-points, 800-point k-mesh for the density of states): 14 s on 16 vCPUs (AMD EPYC).", "r²SCAN+rVV10+SOC single point with density of states (10 atoms, 100 k-points, 800-point k-mesh for the density of states): 40 s on 16 vCPUs (AMD EPYC).", "r²SCAN+rVV10+SOC single point with band energies (10 atoms, 100 k-points, bands at 10 k-points): 13 s on 16 vCPUs (AMD EPYC).", "Together these used 35 vCPU-minutes."]}}